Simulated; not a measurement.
{"material": "amorphous SiO₂/largely crystalline HfO₂ with an oxide layer of 75% La and 25% Tl", "family": "dipole layers between amorphous silica and largely crystalline hafnia", "design": {"dopant": "Tl", "codopant": "La", "share": 75}, "added_cations_1e14_per_cm2": {"La": 5.44, "Tl": 1.81}, "method": "Learned potentials made this structure. NEP89 quenched the two films, and PET-MAD relaxed them, and then, with every mass set to 25 u, melted the middle of the stack at 5000 K, held it at 3200 K for 4.5 ps, cooled it to 1400 K in 9 ps and then to 100 K, and relaxed it. r²SCAN at 500 eV (PAW, Γ point, dipole correction) then relaxed it for up to 12 steps, towards 0.12 eV/Å. Atoms tagged 0 stayed where the potentials put them, and those tagged 2 moved as one body. The undoped stacks' and crystalline oxides' values were calculated beforehand in the DFT code, with the same PAW files. A threshold shift is the vacuum step of a blank, which is the same stack with a layer of HfO₂, less this stack's.", "check_against_measurements": "This method missed its check: for six elements, differences between mean shifts were 0.32 V off, where 0.25 was allowed and predicting no change gives 0.44. That supports a large change's direction, and not its size. The other quantities are unchecked. No measured shift was compared for Tl.", "limits": "There is no silicon channel, gate metal or fixed charge, and the layer was put at the interface by hand. The potentials have no explicit long-range electrostatics. PET-MAD's energies favour large dipoles more than r²SCAN's do, so it probably exaggerates differences between layers. The slab's free faces can set its gap. The melt's height is fixed by an assumed volume for each oxide, which the added thickness mostly repeats.", "note": "This is one small glass. Its step scatters from glass to glass by 0.6 to 1.2 V, depending on the layer, so only the mean of many is a prediction. A state's shares are as the DFT code divides it among the atoms, and another division would give other shares.", "zero_of_the_shifts": "The blank only adds HfO₂ to HfO₂, which should shift nothing, yet its vacuum step lies 0.26 ± 0.05 V from that of the stack with no layer, for an unknown cause. So the zero of these shifts is unsure by about that much, and those from the blank were mostly more negative than the measured ones.", "threshold_shift_of_all_cells_V": {"mean": -0.825, "standard_error": 0.069, "cells": 127, "mean_from_the_stack_with_no_layer": -0.556}, "r2SCAN": {"vacuum_step_hafnia_less_silica_eV": -0.921, "slab_gap_eV": 3.936, "highest_filled_state_shares": {"O": 0.78, "Si": 0.01, "Hf": 0.01, "La": 0.19, "Tl": 0.02}, "lowest_empty_state_shares": {"O": 0.43, "Si": 0.0, "Hf": 0.56, "La": 0.01, "Tl": 0.0}, "threshold_shift_V": 0.374, "largest_force_left_eV_per_angstrom": 0.152, "dopants": {"La": {"effective_coordination_number": 4.88, "oxygen_bond_angstrom": 2.385, "share_of_its_oxygens_on_Si": 0.43, "share_of_its_oxygens_on_Hf": 0.57}, "Tl": {"effective_coordination_number": 3.85, "oxygen_bond_angstrom": 2.737, "share_of_its_oxygens_on_Si": 1.0, "share_of_its_oxygens_on_Hf": 0.0}}, "Si_O_Si_bridges": 42, "oxygens_on_one_Si": 12, "O_O_bonds": 0}, "structure_from_the_learned_potentials": {"cell_angstrom": [10.5, 10.5, 29.0], "elements": "O O Si Si O O O O O Si O O O Si Si Si O O Si O Si O O Si O Si O Si O O O O O O O Si Si O Si O Si Si Si O O O Si Si O Si O O O O Si O O Si O O O O O O Si O O O O O Si O Hf O O O O Hf Hf Hf O O O O O Hf O Hf O Hf O O O O Hf Hf O O Hf O O O Hf Hf Hf O O O O Hf O O Hf O O Hf Hf O O O O O O O O Hf O Hf O O O O Hf O O O Hf Hf O Hf O O Hf O O O O La La La La O Tl O La O Tl O O O La O", "tags": "010111000101001111101011001110110110000000100001010000011011101101010011221212221111212121112222121211121222112221121122122111121112122122211212111111111111111111", "positions_angstrom": [[4.548, 9.423, 6.06], [9.896, 3.578, 9.058], [1.286, 8.733, 8.669], [0.288, 2.292, 9.586], [5.136, 4.523, 12.838], [3.978, 10.339, 14.168], [8.358, 1.677, 8.23], [8.595, 7.397, 7.524], [8.01, 4.345, 7.335], [4.732, 5.688, 9.923], [7.079, 8.586, 5.571], [9.961, 1.455, 10.633], [4.397, 6.359, 8.447], [4.321, 5.8, 6.951], [7.641, 6.311, 11.116], [3.973, 1.21, 15.008], [9.014, 8.799, 9.783], [7.649, 5.166, 12.254], [1.801, 0.602, 16.905], [0.946, 1.65, 8.212], [9.334, 7.417, 8.968], [2.76, 8.645, 7.982], [5.96, 1.506, 9.472], [3.79, 3.965, 13.586], [8.089, 6.135, 5.344], [7.242, 4.876, 5.991], [10.245, 9.395, 12.087], [4.591, 2.441, 9.439], [2.249, 8.553, 12.394], [6.336, 0.711, 5.088], [6.2, 6.284, 10.373], [3.674, 6.147, 11.033], [6.229, 2.314, 7.128], [4.376, 2.732, 14.514], [8.432, 8.716, 18.508], [0.662, 1.818, 6.602], [0.393, 9.435, 5.994], [3.767, 2.085, 8.062], [6.037, 2.273, 5.53], [2.039, 2.406, 6.026], [8.977, 3.139, 7.799], [6.831, 1.205, 8.128], [1.333, 9.641, 11.676], [0.237, 0.528, 5.696], [6.647, 10.227, 7.507], [4.456, 2.57, 5.389], [3.451, 2.866, 6.645], [8.766, 9.093, 11.387], [1.895, 8.942, 5.553], [2.449, 2.094, 11.496], [9.952, 2.892, 6.517], [6.951, 3.549, 5.019], [3.434, 4.455, 6.927], [9.718, 8.455, 5.401], [8.378, 7.651, 5.936], [4.827, 4.033, 9.663], [1.565, 2.926, 10.414], [3.227, 8.516, 6.408], [7.84, 10.31, 11.828], [2.803, 9.944, 17.515], [3.851, 1.775, 10.738], [3.613, 6.975, 6.08], [7.987, 7.716, 11.88], [3.105, 5.259, 14.272], [6.135, 9.835, 6.01], [8.793, 6.209, 9.934], [0.512, 7.299, 8.846], [0.508, 10.47, 16.205], [0.296, 9.447, 7.608], [5.799, 5.492, 6.384], [6.726, 4.259, 13.303], [1.457, 9.507, 10.056], [1.511, 0.049, 22.452], [5.345, 8.804, 21.973], [0.747, 4.695, 17.761], [0.142, 0.053, 23.925], [1.187, 7.266, 20.347], [9.348, 1.799, 23.552], [1.51, 7.049, 22.451], [9.348, 8.798, 23.555], [1.326, 1.748, 18.056], [7.976, 4.584, 17.448], [5.706, 8.755, 17.736], [6.482, 6.921, 20.323], [5.391, 7.052, 23.931], [9.677, 9.082, 16.8], [8.202, 0.049, 23.98], [4.596, 5.552, 19.942], [2.622, 1.799, 22.168], [0.507, 5.28, 19.735], [6.656, 3.626, 20.384], [6.556, 1.82, 18.386], [0.143, 7.052, 23.925], [8.202, 3.55, 23.979], [4.095, 8.798, 23.556], [6.759, 7.05, 22.457], [9.965, 2.778, 14.486], [0.095, 5.305, 21.967], [2.498, 9.164, 19.411], [7.87, 1.8, 22.168], [2.7, 5.44, 19.099], [9.456, 3.811, 19.799], [7.794, 4.944, 19.408], [1.51, 3.55, 22.451], [5.604, 8.73, 19.75], [8.202, 7.048, 23.981], [5.391, 0.051, 23.929], [7.871, 5.3, 22.168], [6.621, 10.496, 20.256], [5.161, 1.717, 19.825], [7.873, 8.799, 22.169], [5.391, 3.551, 23.931], [4.094, 5.299, 23.557], [2.705, 3.181, 12.661], [4.092, 3.553, 20.094], [4.095, 1.798, 23.558], [7.893, 0.322, 18.512], [3.531, 4.175, 16.889], [0.096, 8.804, 21.968], [5.344, 5.304, 21.973], [8.194, 10.351, 16.573], [0.142, 3.551, 23.923], [2.95, 3.55, 23.979], [0.581, 8.706, 18.365], [5.825, 8.095, 14.889], [10.477, 1.746, 19.816], [9.287, 7.417, 15.893], [6.76, 0.048, 22.457], [3.894, 7.632, 19.682], [1.368, 3.387, 20.274], [5.725, 5.363, 18.35], [2.95, 0.049, 23.979], [4.728, 9.257, 16.039], [0.095, 1.804, 21.966], [2.624, 8.8, 22.165], [1.405, 0.073, 20.335], [9.347, 5.299, 23.553], [6.759, 3.55, 22.457], [5.344, 1.805, 21.973], [2.701, 3.364, 18.563], [2.546, 1.468, 15.752], [2.949, 7.049, 23.978], [9.878, 8.459, 19.95], [2.622, 5.3, 22.166], [9.279, 6.453, 19.663], [7.152, 2.737, 13.137], [4.022, 1.952, 18.225], [7.199, 6.714, 16.263], [3.938, 7.368, 13.321], [5.701, 3.255, 16.749], [9.779, 3.23, 16.543], [6.776, 4.813, 14.845], [5.459, 10.13, 11.728], [9.255, 1.724, 18.227], [2.417, 6.047, 16.618], [5.157, 0.853, 16.067], [1.256, 5.676, 11.159], [4.143, 10.272, 19.876], [1.773, 0.714, 12.038], [3.3, 7.876, 15.625], [9.145, 1.637, 12.8], [9.339, 0.03, 20.053]]}, "structure_after_r2SCAN": {"cell_angstrom": [10.5, 10.5, 29.0], "elements": "O O Si Si O O O O O Si O O O Si Si Si O O Si O Si O O Si O Si O Si O O O O O O O Si Si O Si O Si Si Si O O O Si Si O Si O O O O Si O O Si O O O O O O Si O O O O O Si O Hf O O O O Hf Hf Hf O O O O O Hf O Hf O Hf O O O O Hf Hf O O Hf O O O Hf Hf Hf O O O O Hf O O Hf O O Hf Hf O O O O O O O O Hf O Hf O O O O Hf O O O Hf Hf O Hf O O Hf O O O O La La La La O Tl O La O Tl O O O La O", "tags": "010111000101001111101011001110110110000000100001010000011011101101010011221212221111212121112222121211121222112221121122122111121112122122211212111111111111111111", "positions_angstrom": [[4.548, 9.423, 6.06], [9.885, 3.53, 9.077], [1.286, 8.733, 8.669], [0.252, 2.222, 9.591], [5.315, 4.24, 12.526], [4.403, 9.997, 13.697], [8.358, 1.677, 8.23], [8.595, 7.397, 7.524], [8.01, 4.345, 7.335], [4.758, 5.634, 9.901], [7.079, 8.586, 5.571], [9.929, 1.286, 10.542], [4.397, 6.359, 8.447], [4.321, 5.8, 6.951], [7.727, 6.112, 11.02], [4.418, 0.846, 14.574], [8.982, 8.685, 9.789], [7.81, 4.856, 12.018], [2.318, 0.147, 16.562], [0.946, 1.65, 8.212], [9.352, 7.349, 8.945], [2.76, 8.645, 7.982], [5.961, 1.492, 9.469], [4.029, 3.73, 13.4], [8.089, 6.135, 5.344], [7.242, 4.876, 5.991], [10.243, 9.273, 12.074], [4.578, 2.408, 9.441], [2.236, 8.397, 12.354], [6.336, 0.711, 5.088], [6.231, 6.212, 10.377], [3.688, 6.05, 11.008], [6.229, 2.314, 7.128], [4.689, 2.414, 14.153], [9.013, 8.163, 18.108], [0.662, 1.818, 6.602], [0.393, 9.435, 5.994], [3.767, 2.085, 8.062], [6.037, 2.273, 5.53], [2.039, 2.406, 6.026], [8.977, 3.139, 7.799], [6.831, 1.205, 8.128], [1.344, 9.522, 11.682], [0.237, 0.528, 5.696], [6.647, 10.227, 7.507], [4.456, 2.57, 5.389], [3.451, 2.866, 6.645], [8.769, 8.88, 11.402], [1.895, 8.942, 5.553], [2.426, 1.977, 11.489], [9.952, 2.892, 6.517], [6.951, 3.549, 5.019], [3.434, 4.455, 6.927], [9.718, 8.455, 5.401], [8.378, 7.651, 5.936], [4.844, 3.994, 9.616], [1.501, 2.828, 10.466], [3.227, 8.516, 6.408], [7.763, 10.03, 11.814], [3.352, 9.55, 17.215], [3.815, 1.688, 10.687], [3.613, 6.975, 6.08], [8.148, 7.434, 11.884], [3.464, 5.041, 14.154], [6.135, 9.835, 6.01], [8.821, 6.069, 9.8], [0.512, 7.299, 8.846], [1.063, 9.967, 15.849], [0.296, 9.447, 7.608], [5.799, 5.492, 6.384], [6.871, 4.004, 13.076], [1.463, 9.487, 10.057], [2.056, -0.481, 22.089], [5.89, 8.273, 21.61], [1.283, 4.352, 17.415], [0.687, -0.478, 23.562], [1.743, 6.763, 19.988], [9.893, 1.268, 23.19], [2.055, 6.519, 22.088], [9.893, 8.267, 23.192], [1.835, 1.283, 17.707], [8.484, 4.186, 17.083], [6.29, 8.372, 17.406], [7.027, 6.401, 19.968], [5.936, 6.522, 23.568], [10.252, 8.564, 16.413], [8.747, -0.482, 23.618], [5.132, 5.026, 19.611], [3.168, 1.269, 21.806], [1.052, 4.779, 19.404], [7.224, 3.116, 20.011], [7.081, 1.273, 17.978], [0.688, 6.521, 23.563], [8.747, 3.019, 23.616], [4.64, 8.267, 23.193], [7.304, 6.519, 22.094], [10.213, 2.537, 14.241], [0.64, 4.774, 21.605], [3.043, 8.667, 19.056], [8.416, 1.269, 21.806], [3.232, 4.904, 18.846], [10.001, 3.314, 19.346], [8.324, 4.48, 19.053], [2.055, 3.019, 22.089], [6.144, 8.221, 19.422], [8.747, 6.518, 23.619], [5.936, -0.48, 23.567], [8.416, 4.77, 21.805], [7.178, 9.971, 19.894], [5.72, 1.192, 19.446], [8.418, 8.268, 21.806], [5.936, 3.02, 23.568], [4.64, 4.768, 23.194], [2.764, 3.07, 12.621], [4.661, 3.021, 19.744], [4.64, 1.267, 23.195], [8.421, -0.218, 18.109], [4.054, 3.715, 16.602], [0.641, 8.273, 21.606], [5.89, 4.773, 21.611], [8.716, 9.776, 16.175], [0.687, 3.02, 23.561], [3.495, 3.02, 23.616], [1.166, 8.161, 17.974], [6.23, 7.782, 14.61], [10.993, 1.215, 19.447], [9.815, 6.947, 15.473], [7.305, -0.482, 22.095], [4.443, 7.121, 19.241], [1.891, 2.864, 19.924], [6.237, 4.867, 18.011], [3.495, -0.482, 23.617], [5.243, 8.953, 15.802], [0.64, 1.274, 21.604], [3.169, 8.269, 21.802], [1.926, -0.457, 19.968], [9.892, 4.768, 23.191], [7.304, 3.019, 22.094], [5.889, 1.274, 21.61], [3.255, 2.849, 18.235], [3.034, 1.024, 15.412], [3.494, 6.518, 23.616], [10.445, 7.949, 19.569], [3.168, 4.769, 21.804], [9.819, 5.954, 19.364], [7.298, 2.479, 13.054], [4.546, 1.422, 17.88], [7.674, 6.414, 15.932], [4.119, 7.304, 13.154], [6.211, 2.847, 16.379], [10.307, 2.865, 16.315], [6.896, 4.606, 14.593], [5.456, 9.856, 11.193], [9.781, 1.174, 17.855], [2.982, 5.692, 16.447], [5.653, 0.503, 15.588], [1.23, 5.61, 11.282], [4.692, 9.752, 19.55], [1.774, 0.594, 12.056], [3.744, 7.628, 15.427], [9.206, 1.301, 12.74], [9.869, -0.508, 19.678]]}, "run_times": ["melt and quench of 2 cells with the learned potential PET-MAD, 64 runs (162 atoms): 4,202 to 8,250 s each on 4 vCPUs (AMD EPYC).", "r²SCAN relaxation, 127 runs (162 atoms): 141 to 1,299 s each on 16 vCPUs (AMD EPYC, Intel Xeon).", "HSE06 single point, 4 runs (162 atoms): 503 to 770 s each on 16 vCPUs (AMD EPYC, Intel Xeon)."]}